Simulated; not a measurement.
{"formula": "Sr2Zn2As3", "space_group": "C2/m", "property": "point defect", "of": {"defect": "S on As's site", "site": ["As", "4i", 0.3498, 0, 0.7059]}, "method": {"name": "r²SCAN supercell at one k-point, searched from several starting structures in PBEsol, corrected for its size, and set against HSE06's band edges", "program": "VASP 6.6.1, with our DFT code for the band edges and the permittivity, and pydefect 0.10.1 for the correction", "known_error": "Twenty donors' levels were 0.15 eV from measured ones on average, but the seven deeper than 0.1 eV were 0.4 off and the worst 1.4; formation energies were 0.5 eV off for Schottky and Frenkel pairs, nearly all in halides, and a like calculation of neutral oxygen vacancies was 0.8 eV off."}, "notes": ["Charges from +1 to −1 were calculated, in a supercell of 56 atoms whose images lie 10.4 Å apart. There, at one mean-value k-point, away from Γ, VASP relaxed twelve defect structures with PBEsol, and then, with r²SCAN, the best at each charge that the defect held. A relaxation stops, often at its first step in the second functional, once it is predicted to gain under 4 meV more in the first or 8 meV in the second, and that gain is counted. One that runs out of steps may have up to 50 meV left. The size correction (after Kumagai and Oba) uses a static permittivity of 16.5 to 18.8 by axis, from our DFT code's perturbation theory with r²SCAN. That functional gives this crystal a direct gap of only 0.40 eV, so the permittivity is a rough one, from a coarse k-mesh that avoids the points of high symmetry. Of three sites it is on the one that is lowest at a charge of +1, by 0.28 and 0.36 eV in PBEsol. Its other charges were started only there, and on another site its levels may differ.", "Only the nearest neighbours are listed, so longer bonds may be left out."], "caution": "Some of these results are doubtful; see the notes after them.", "structure": {"cell": {"a": 16.28, "b": 4.28, "c": 11.967, "beta": 126.31}, "sites": [["Sr", "4i", 0.1069, 0, 0.4505], ["Sr", "4i", 0.2337, 0, 0.8369], ["Zn", "4i", 0.0879, 0, 0.1493], ["Zn", "4i", 0.4618, 0, 0.187], ["As", "4i", 0.109, 0, 0.9563], ["As", "4i", 0.3498, 0, 0.7059], ["As", "4i", 0.4252, 0, 0.3751]], "relaxed_in": "r²SCAN", "starting_structure": "a measured one from the Crystallography Open Database"}, "values": {"host_band_gap_eV": 0.65, "stable_charges": [1, 0], "transition_levels": [{"charges": "+1/0", "above_valence_band_eV": 0.64, "below_conduction_band_eV": 0.01, "kind": "shallow donor"}], "formation_energy_with_fermi_level_at_valence_band_top_eV": {"+1": 1.19, "0": 1.83}, "formation_energy_with_fermi_level_in_mid_gap_eV": 1.51, "growth_for_these_energies": {"favours_the_defect": "most", "chemical_potentials_from_elements_at_0_K_eV": {"S": -2.59, "As": -0.26}, "in_equilibrium_with": ["solid SrZn₂As₂ from the Materials Project", "solid SrS from the Materials Project"]}}, "ground_state": {"method": "r²SCAN", "program": "our DFT code", "energy_above_hull_meV_per_atom": 0, "magnetic_order": "none"}, "notes_on_the_results": {"notes": ["Aligned by the mean electrostatic potential, HSE06's valence-band top lies 0.21 eV below r²SCAN's, and its conduction-band bottom 0.11 eV above r²SCAN's, whose gap is 0.33 eV with the supercell's settings. Unless it is said below, a deep level stays put while those edges move, so its depth changes by that edge's shift.", "The level (+1/0) is shallow: no deeper state of its electron was found by a search that began in PBEsol, and a hydrogen-like model with a calculated band mass of 0.23 free-electron masses binds it by roughly 0.01 eV.", "At a charge of +1, it has 3 Zn at 2.49 to 2.67 Å, where As had 3 Zn at 2.53 to 2.56 Å.", "At a charge of −1 the extra electrons spread widely from each of the search's usual starting structures that settled in PBEsol, whose conduction band lies too low. So four distorted starting structures were relaxed again at a k-point where that band lies 0.26 eV higher. None gave a settled structure with those electrons localised in the gap. A DX centre isn't ruled out.", "The remaining notes are on the crystal's structure and ground state.", "In r²SCAN, a gap as narrow as this crystal's is often half the real one, or less."]}, "run_times": {"this_property": ["Our DFT code, r²SCAN single point (14 atoms, 36 k-points): 15 s on 4 vCPUs (AMD EPYC).", "Our DFT code, HSE06 single point with band energies (14 atoms, 54 k-points, bands at 6 k-points): 5.1 min on 16 vCPUs (AMD EPYC).", "Our DFT code, r²SCAN single point with band energies (14 atoms, 81 k-points, bands at 4 k-points): 19 s on 4 vCPUs (AMD EPYC).", "Our DFT code, r²SCAN DFPT permittivity and Born charges with their ground state (14 atoms, 30 k-points): 3.9 min on 16 vCPUs (AMD EPYC).", "Our DFT code, r²SCAN DFPT Γ-point phonons with their ground state (14 atoms, 30 k-points): 14 min on 16 vCPUs (AMD EPYC).", "pydefect, finite-size charge corrections, 11 runs: 2 to 3 s each on 4 vCPUs (Intel Xeon), summing to 23 s.", "Its runs, timed or not, include those on the perfect crystal, and any on an element, but not those behind its hull of competing phases."]}}